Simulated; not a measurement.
{"formula": "Ag3VS4", "space_group": "Pmn2_1", "property": "infrared spectrum", "method": {"name": "r²SCAN, from the harmonic vibrations at Γ and the Born charges", "program": "dft", "known_error": "In our tests of r²SCAN on 200 measured infrared and Raman lines of 41 crystals, half of the frequencies were within 1.6% and nine in ten within 7%, soft ones worst, but no intensity was compared with a measurement."}, "notes": ["By symmetry, the optical modes are 10A2, seen in Raman spectra alone; and 13A1 + 9B1 + 13B2, seen in both Raman and infrared spectra.", "Only a few kinds of bond are examined in naming a mode's motion, so it may also stretch others.", "The lines are at their harmonic, transverse frequencies. Stability away from Γ wasn't calculated. Intensities are areas, averaged over directions and for a mole of the formula as it's written. A relative one has the largest as 100, and is null where symmetry forbids the line. Brackets give the direction of the field that is absorbed. Only the main shares of the kinetic energy are given.", "The remaining notes are on the crystal's structure and ground state.", "r²SCAN puts Cu's and Ag's filled d levels too high, so such a compound's gap is typically 0.6 to 1.1 eV too narrow, and can close."], "caution": "Some of these results are doubtful; see the notes after them.", "structure": {"cell": {"a": 7.736, "b": 6.824, "c": 6.692}, "sites": [["Ag", "2a", 0, 0.1507, 0], ["Ag", "4b", 0.2487, 0.3221, 0.4933], ["V", "2a", 0, 0.8218, 0.5137], ["S", "2a", 0, 0.1193, 0.626], ["S", "2a", 0, 0.8242, 0.1921], ["S", "4b", 0.2309, 0.6716, 0.6204]], "relaxed_in": "r²SCAN", "starting_structure": "a calculated one from the Alexandria database"}, "values": {"infrared_active_lines": 35, "strongest_line_cm-1": 453, "its_intensity_km_per_mol": 1113, "total_intensity_km_per_mol": 3199, "highest_polar_longitudinal_frequency_cm-1": 485, "lines": [{"frequency_cm-1": 23, "symmetry": "A2", "relative_intensity": null, "raman_active": true, "kinetic_energy": "Ag 86%"}, {"frequency_cm-1": 27, "symmetry": "B1 (∥ a)", "relative_intensity": 0, "raman_active": true, "kinetic_energy": "Ag 87%"}, {"frequency_cm-1": 30, "symmetry": "A2", "relative_intensity": null, "raman_active": true, "kinetic_energy": "Ag 80%, S 17%"}, {"frequency_cm-1": 34, "symmetry": "A1 (∥ c)", "relative_intensity": 0, "raman_active": true, "kinetic_energy": "Ag 86%"}, {"frequency_cm-1": 41, "symmetry": "B2 (∥ b)", "relative_intensity": 0, "raman_active": true, "kinetic_energy": "Ag 88%"}, {"frequency_cm-1": 48, "symmetry": "A1 (∥ c)", "relative_intensity": 0, "raman_active": true, "kinetic_energy": "Ag 86%"}, {"frequency_cm-1": 51, "symmetry": "A2", "relative_intensity": null, "raman_active": true, "kinetic_energy": "Ag 90%"}, {"frequency_cm-1": 55, "symmetry": "B1 (∥ a)", "relative_intensity": 0, "raman_active": true, "kinetic_energy": "Ag 89%"}, {"frequency_cm-1": 57, "symmetry": "B2 (∥ b)", "relative_intensity": 0, "raman_active": true, "kinetic_energy": "Ag 76%"}, {"frequency_cm-1": 57, "symmetry": "A1 (∥ c)", "relative_intensity": 0, "raman_active": true, "kinetic_energy": "Ag 88%"}, {"frequency_cm-1": 65, "symmetry": "B2 (∥ b)", "relative_intensity": 0, "raman_active": true, "kinetic_energy": "Ag 88%"}, {"frequency_cm-1": 71, "symmetry": "A2", "relative_intensity": null, "raman_active": true, "kinetic_energy": "Ag 88%"}, {"frequency_cm-1": 75, "symmetry": "B1 (∥ a)", "relative_intensity": 1, "raman_active": true, "kinetic_energy": "Ag 80%"}, {"frequency_cm-1": 78, "symmetry": "A1 (∥ c)", "relative_intensity": 0, "raman_active": true, "kinetic_energy": "Ag 81%"}, {"frequency_cm-1": 87, "symmetry": "B2 (∥ b)", "relative_intensity": 0, "raman_active": true, "kinetic_energy": "Ag 96%"}, {"frequency_cm-1": 118, "symmetry": "B1 (∥ a)", "relative_intensity": 7, "raman_active": true, "kinetic_energy": "Ag 48%, S 31%, V 21%"}, {"frequency_cm-1": 119, "symmetry": "B2 (∥ b)", "relative_intensity": 7, "raman_active": true, "kinetic_energy": "S 37%, Ag 36%, V 27%"}, {"frequency_cm-1": 134, "symmetry": "A1 (∥ c)", "relative_intensity": 5, "raman_active": true, "kinetic_energy": "S 35%, Ag 33%, V 31%"}, {"frequency_cm-1": 135, "symmetry": "A2", "relative_intensity": null, "raman_active": true, "kinetic_energy": "S 44%, V 41%, Ag 15%", "motion": "shifts VS₄ groups"}, {"frequency_cm-1": 143, "symmetry": "A1 (∥ c)", "relative_intensity": 1, "raman_active": true, "kinetic_energy": "S 36%, V 34%, Ag 30%"}, {"frequency_cm-1": 152, "symmetry": "B2 (∥ b)", "relative_intensity": 0, "raman_active": true, "kinetic_energy": "V 38%, S 37%, Ag 26%"}, {"frequency_cm-1": 183, "symmetry": "A2", "relative_intensity": null, "raman_active": true, "kinetic_energy": "S 87%", "motion": "turns VS₄ groups"}, {"frequency_cm-1": 183, "symmetry": "A1 (∥ c)", "relative_intensity": 0, "raman_active": true, "kinetic_energy": "S 90%", "motion": "turns VS₄ groups"}, {"frequency_cm-1": 197, "symmetry": "B2 (∥ b)", "relative_intensity": 0, "raman_active": true, "kinetic_energy": "S 87%", "motion": "turns VS₄ groups"}, {"frequency_cm-1": 201, "symmetry": "A2", "relative_intensity": null, "raman_active": true, "kinetic_energy": "S 92%", "motion": "turns VS₄ groups"}, {"frequency_cm-1": 201, "symmetry": "B1 (∥ a)", "relative_intensity": 0, "raman_active": true, "kinetic_energy": "S 87%", "motion": "turns VS₄ groups"}, {"frequency_cm-1": 212, "symmetry": "B1 (∥ a)", "relative_intensity": 0, "raman_active": true, "kinetic_energy": "S 93%", "motion": "turns VS₄ groups"}, {"frequency_cm-1": 218, "symmetry": "B1 (∥ a)", "relative_intensity": 0, "raman_active": true, "kinetic_energy": "S 92%", "motion": "stretches Ag–S"}, {"frequency_cm-1": 224, "symmetry": "B2 (∥ b)", "relative_intensity": 0, "raman_active": true, "kinetic_energy": "S 87%", "motion": "bends VS₄ groups"}, {"frequency_cm-1": 229, "symmetry": "A1 (∥ c)", "relative_intensity": 0, "raman_active": true, "kinetic_energy": "S 91%", "motion": "bends VS₄ groups"}, {"frequency_cm-1": 235, "symmetry": "A2", "relative_intensity": null, "raman_active": true, "kinetic_energy": "S 87%", "motion": "bends VS₄ groups"}, {"frequency_cm-1": 238, "symmetry": "A2", "relative_intensity": null, "raman_active": true, "kinetic_energy": "S 90%", "motion": "bends VS₄ groups"}, {"frequency_cm-1": 239, "symmetry": "B2 (∥ b)", "relative_intensity": 0, "raman_active": true, "kinetic_energy": "S 91%", "motion": "bends VS₄ groups"}, {"frequency_cm-1": 241, "symmetry": "A1 (∥ c)", "relative_intensity": 0, "raman_active": true, "kinetic_energy": "S 93%", "motion": "bends VS₄ groups"}, {"frequency_cm-1": 244, "symmetry": "A1 (∥ c)", "relative_intensity": 0, "raman_active": true, "kinetic_energy": "S 88%", "motion": "bends VS₄ groups"}, {"frequency_cm-1": 251, "symmetry": "B1 (∥ a)", "relative_intensity": 0, "raman_active": true, "kinetic_energy": "S 90%", "motion": "bends VS₄ groups"}, {"frequency_cm-1": 254, "symmetry": "B2 (∥ b)", "relative_intensity": 0, "raman_active": true, "kinetic_energy": "S 96%", "motion": "bends VS₄ groups"}, {"frequency_cm-1": 393, "symmetry": "B2 (∥ b)", "relative_intensity": 0, "raman_active": true, "kinetic_energy": "S 99%", "motion": "stretches V–S symmetrically"}, {"frequency_cm-1": 400, "symmetry": "A1 (∥ c)", "relative_intensity": 0, "raman_active": true, "kinetic_energy": "S 99%", "motion": "stretches V–S symmetrically"}, {"frequency_cm-1": 432, "symmetry": "B1 (∥ a)", "relative_intensity": 96, "raman_active": true, "kinetic_energy": "V 51%, S 49%", "motion": "stretches V–S antisymmetrically"}, {"frequency_cm-1": 445, "symmetry": "A1 (∥ c)", "relative_intensity": 0, "raman_active": true, "kinetic_energy": "S 50%, V 50%", "motion": "stretches V–S antisymmetrically"}, {"frequency_cm-1": 446, "symmetry": "A2", "relative_intensity": null, "raman_active": true, "kinetic_energy": "S 51%, V 49%", "motion": "stretches V–S antisymmetrically"}, {"frequency_cm-1": 453, "symmetry": "A1 (∥ c)", "relative_intensity": 100, "raman_active": true, "kinetic_energy": "S 50%, V 50%", "motion": "stretches V–S antisymmetrically"}, {"frequency_cm-1": 457, "symmetry": "B2 (∥ b)", "relative_intensity": 65, "raman_active": true, "kinetic_energy": "S 52%, V 48%", "motion": "stretches V–S antisymmetrically"}, {"frequency_cm-1": 473, "symmetry": "B2 (∥ b)", "relative_intensity": 2, "raman_active": true, "kinetic_energy": "S 51%, V 49%", "motion": "stretches V–S antisymmetrically"}]}, "ground_state": {"method": "r²SCAN", "program": "dft", "energy_above_hull_meV_per_atom": 0, "magnetic_order": "none"}, "notes_on_the_results": {"notes": ["The second strongest line, at 432 cm⁻¹, is 96% as strong as the strongest, so a small error could make them change places.", "The Born charges, as means over directions and each element's atoms, are 1.01 for Ag, 3.95 for V and −1.74 for S. A line's dipole needn't follow from the mean Born charges, since their principal values run from 0.72 to 1.27 for Ag and from −4.50 to −0.32 for S."]}, "run_times": {"this_property": ["r²SCAN DFPT Γ-point phonons, permittivity and Born charges with their ground state (16 atoms, 72 k-points, further k-points of its own for the field's response): 3.0 min on 16 vCPUs (Intel Xeon)."]}}